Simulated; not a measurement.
{"formula": "Sc2Mn3Co", "space_group": "Cmcm", "property": "relaxed structure and formation energy", "method": {"name": "r²SCAN", "program": "dft", "known_error": "On magnetic metals in our tests, it missed measured formation enthalpies by 0.08 eV per atom and volumes by 2% on average. Its competing phases and elements may have used any of our builds. Put on one zero, their energies agreed within 0.13 meV per atom in nine of ten, but about one magnetic run in fifty ended in another state."}, "notes": ["A learned potential took the relaxation's first steps, and DFT finished it. No distortion of lower symmetry was looked for, except any that an order of spins or orbitals brings, so the crystal may be unstable against one.", "The hull is built from a list of measured and predicted phases of these elements, in the same method. Most of those were relaxed by a learned potential and then loosely by DFT, which in a few left the potential's cell as it was.", "In our tests the cohesive energies of 22 transition metals missed by 0.4 eV per atom on average, and a compound carries its elements' errors in proportion.", "The states at the Fermi level are averaged over about 0.1 eV.", "A label such as Mn1 counts that element's sites, in the structure's order.", "The formation energy is relative to hcp Sc (ferromagnetic in r²SCAN, unlike the real metal; the moments lower that metal by about 40 meV per Sc atom), antiferromagnetic δ-Mn (lower in r²SCAN than its usual form) and ferromagnetic fcc Co (lower in r²SCAN than its usual form).", "r²SCAN puts the magnetic metals Cr, Fe and Co too low in energy beside many of their compounds, so one that has been made can seem unstable, most of all where that element is among its competing phases. In our tests, the formation energies of CoSb, Co₂P, Zr₂Co, HfCo₂, FeGe, FeSi and Cr₃Si lay about 0.1 to 0.2 eV per atom above measured ones, but those of Pt's alloys with Cr or Fe (CrPt₃, FePt, FePt₃ and Fe₃Pt) lay about as far below.", "A non-collinear magnetic order, of which none was calculated, may be lower.", "r²SCAN can give a metal moments that are too large, or that the real one lacks, and can choose the wrong order.", "r²SCAN's large moments on Mn made several metals' volumes over 5% too large in our tests."], "caution": "Some of these results are doubtful; see the notes after them.", "structure": {"cell": {"a": 5.262, "b": 8.579, "c": 8.326}, "sites": [["Sc", "8f", 0, 0.3337, 0.0614], ["Mn", "4c", 0, 0.8277, 0.25], ["Mn", "8g", 0.2458, 0.079, 0.25], ["Co", "4a", 0, 0, 0]], "relaxed_in": "r²SCAN", "before_relaxation": {"source": "a calculated one from the Open Quantum Materials Database", "space_group": "P6_3/mmc", "cell": {"a": 4.733, "c": 8.386}, "sites": [["Sc", "4f", "1/3", "2/3", 0.0643], ["Mn", "6h", 0.8299, 0.6598, 0.25], ["Co", "2a", 0, 0, 0]]}}, "values": {"formation_energy_eV_per_atom": -0.156, "energy_above_hull_meV_per_atom": 33, "cohesive_energy_eV_per_atom": 3.9, "band_gap_eV": 0.0, "states_at_fermi_level_per_eV_per_atom": 0.65, "unenhanced_sommerfeld_coefficient_mJ_per_K2_per_mol_of_atoms": 1.53, "density_g_per_cm3": 5.54, "volume_Å3_per_atom": 15.66, "magnetic_order": "ferrimagnetic", "kind_of_order_is_decided_in_this_method": false, "net_moment_μB_per_formula_unit": 2.45, "dimensions_of_bonding": 3, "is_polar": false, "nearest_neighbours_Å": {"Mn–Mn": 2.51, "Mn–Co": 2.54, "Sc–Co": 2.91}, "neighbours": {"Sc": "3 Co (1 at 2.91 and 2 at 3.04 Å), 9 Mn at 2.94 to 3.06 Å and 4 Sc (1 at 3.03, 1 at 3.14 and 2 at 3.17 Å)", "Mn1": "4 Mn (2 at 2.51 and 2 at 2.52 Å), 2 Co at 2.55 Å and 6 Sc (2 at 2.94 and 4 at 3.06 Å) [icosahedron]", "Mn2": "4 Mn at 2.51 to 2.67 Å, 2 Co at 2.54 Å and 6 Sc (2 at 2.95, 2 at 2.99 and 2 at 3.01 Å) [icosahedron]", "Co": "6 Mn (4 at 2.54 and 2 at 2.55 Å) and 6 Sc (2 at 2.91 and 4 at 3.04 Å) [icosahedron]"}, "lowest_mixture_of_other_formulas": [{"formula": "ScMn2", "space_group": "Fd-3m", "share_of_atoms": 0.625, "formation_energy_eV_per_atom": -0.138, "structure_is_by_analogy": true}, {"formula": "ScCo", "space_group": "Pm-3m", "share_of_atoms": 0.25, "formation_energy_eV_per_atom": -0.295, "structure_is_from": "the Materials Project"}, {"formula": "Mn2Co", "space_group": "I4/mmm", "share_of_atoms": 0.125, "formation_energy_eV_per_atom": -0.227, "structure_is_from": "our own calculations"}], "energy_above_that_mixture_meV_per_atom": 33}, "notes_on_the_results": {"notes": ["The crystal's relaxation began in space group P6_3/mmc with 12 atoms in the primitive cell, and didn't keep that symmetry.", "No other structure of this formula was found to lie lower.", "The magnetic order is undecided, since the runs disagree on how the lowest states rank."]}, "run_times": {"relaxation_and_ground_state": ["The learned potential PET-OMat, first guess at the structure, which DFT may not use (12 atoms): 9 s on 4 vCPUs (Intel Xeon).", "r²SCAN single point, 8 runs (spin-polarised): from 28 s (12 atoms, 320 k-points, light settings) to 8.1 min (24 atoms, 160 k-points, light settings) on 4 vCPUs (Intel Xeon), summing to 30 min.", "r²SCAN single point, 6 runs (12 atoms, 320 k-points, spin-polarised, light settings): 20 s to 4.9 min each on 16 vCPUs (AMD EPYC), summing to 14 min.", "r²SCAN single point (12 atoms, 320 k-points, spin-polarised, light settings): 9 s on one H100 GPU.", "r²SCAN relaxation, 2 runs (12 atoms, spin-polarised): 33 s (245 k-points, 3 steps) and 75 s (320 k-points, 13 steps) on 4 vCPUs (Intel Xeon 6975P-C).", "r²SCAN relaxation, 3 runs (spin-polarised): from 21 s (12 atoms, 240 k-points, 3 steps) to 44 s (24 atoms, 108 k-points, 7 steps) on 16 vCPUs (AMD EPYC), summing to 97 s.", "r²SCAN single point, 13 runs (spin-polarised): from 19 s (12 atoms, 320 k-points, light settings) to 4.7 min (24 atoms, 160 k-points, light settings) on 4 vCPUs, summing to 20 min.", "r²SCAN single point, 6 runs (spin-polarised, light settings): from 19 s to 47 s (both of those: 12 atoms, 320 k-points) on 16 vCPUs (AMD EPYC), summing to 2.6 min.", "r²SCAN single point, with its SCF unconverged, 3 runs (12 atoms, 320 k-points, spin-polarised, light settings): 8.0 to 16 min each on 4 vCPUs, summing to 38 min.", "r²SCAN single point with band energies (12 atoms, 500 k-points, bands at 222 k-points, spin-polarised): 25 s on 16 vCPUs (AMD EPYC).", "Together these used 11 vCPU-hours and 9 s of an H100."]}}